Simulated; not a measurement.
{"formula": "NbV5Ru6", "space_group": "Cmmm", "property": "relaxed structure and formation energy", "method": {"name": "r²SCAN", "program": "dft", "known_error": "On magnetic metals in our tests, it missed measured formation enthalpies by 0.08 eV per atom and volumes by 2% on average. Its competing phases and elements may have used any of our builds. Put on one zero, their energies agreed within 0.13 meV per atom in nine of ten, but about one magnetic run in fifty ended in another state."}, "notes": ["A learned potential took the relaxation's first steps, and DFT finished it. No distortion of lower symmetry was looked for, except any that an order of spins or orbitals brings, so the crystal may be unstable against one.", "In our tests the cohesive energies of 22 transition metals missed by 0.4 eV per atom on average, and a compound carries its elements' errors in proportion.", "The states at the Fermi level are averaged over about 0.1 eV.", "A label such as V1 counts that element's sites, in the structure's order.", "The formation energy is relative to bcc Nb, bcc V and hcp Ru.", "Our list of phases has no other structure of this formula, so none was compared.", "r²SCAN can give a metal moments that are too large, or that the real one lacks, and can choose the wrong order."], "values": {"formation_energy_eV_per_atom": -0.285, "energy_above_hull_meV_per_atom": 51, "cohesive_energy_eV_per_atom": 5.92, "band_gap_eV": 0.0, "states_at_fermi_level_per_eV_per_atom": 1.0, "unenhanced_sommerfeld_coefficient_mJ_per_K2_per_mol_of_atoms": 2.37, "density_g_per_cm3": 9.5, "volume_Å3_per_atom": 13.9, "magnetic_order": "ferromagnetic", "kind_of_order_is_decided_in_this_method": true, "net_moment_μB_per_formula_unit": 4.86, "dimensions_of_bonding": 3, "is_polar": false, "nearest_neighbours_Å": {"V–Ru": 2.58, "Nb–Ru": 2.67}, "neighbours": {"Nb": "8 Ru at 2.67 Å and 6 V (2 at 3.05 and 4 at 3.07 Å)", "V1": "8 Ru (4 at 2.58 and 4 at 2.59 Å), 4 V at 3.02 Å and 2 Nb at 3.05 Å", "V2": "8 Ru (2 at 2.60, 4 at 2.66 and 2 at 2.72 Å), 4 V (2 at 2.92 and 2 at 3.05 Å) and 2 Nb at 3.07 Å", "V3": "8 Ru (4 at 2.58 and 4 at 2.59 Å) and 6 V (4 at 3.02 and 2 at 3.05 Å)", "Ru1": "6 V (4 at 2.58 and 2 at 2.72 Å), 2 Nb at 2.67 Å and 6 Ru (1 at 2.91, 4 at 3.02 and 1 at 3.19 Å)", "Ru2": "7 V at 2.58 to 2.66 Å, 1 Nb at 2.67 Å and 6 Ru at 2.92 to 3.19 Å"}, "lowest_mixture_of_other_formulas": [{"formula": "V5Ru3", "space_group": "Cmmm", "share_of_atoms": 0.5, "formation_energy_eV_per_atom": -0.367, "structure_is_from": "Alexandria"}, {"formula": "Nb2VRu5", "space_group": "Pbam", "share_of_atoms": 0.333, "formation_energy_eV_per_atom": -0.313, "structure_is_from": "Alexandria"}, {"formula": "V3Ru5", "space_group": "Pbam", "share_of_atoms": 0.167, "formation_energy_eV_per_atom": -0.29, "structure_is_by_analogy": true}], "energy_above_that_mixture_meV_per_atom": 51}, "structure": {"cell": {"a": 4.27, "b": 12.798, "c": 6.104}, "sites": [["Nb", "2a", 0, 0, 0], ["V", "2d", 0, 0, 0.5], ["V", "4i", 0, 0.328, 0], ["V", "4j", 0, 0.3332, 0.5], ["Ru", "4l", 0, 0.5, 0.2617], ["Ru", "8n", 0, 0.1674, 0.2611]], "relaxed_in": "r²SCAN", "before_relaxation": {"source": "a calculated one from the Alexandria database", "space_group": "Cmmm", "cell": {"a": 4.297, "b": 12.88, "c": 6.138}, "sites": [["Nb", "2a", 0, 0, 0], ["V", "2d", 0, 0, 0.5], ["V", "4i", 0, 0.3288, 0], ["V", "4j", 0, 0.335, 0.5], ["Ru", "4l", 0, 0.5, 0.2596], ["Ru", "8n", 0, 0.1696, 0.2609]]}}, "notes_on_the_results": {"notes": ["The hull is built from a list of measured and predicted phases of these elements, in the same method. Most of those were relaxed by a learned potential and then loosely by DFT, which in a few left the potential's cell as it was. Where a further search of such a phase's structure and magnetic order ended lower and lowers the hull, that result counts."]}, "run_times": {"relaxation_and_ground_state": ["The learned potential PET-OMat, first guess at the structure, which DFT may not use (12 atoms): 7 s on 4 vCPUs (AMD EPYC).", "r²SCAN single point (12 atoms, 72 k-points, spin-polarised): 58 s on 4 vCPUs (Intel Xeon).", "r²SCAN single point, 6 runs (24 atoms, 96 k-points, spin-polarised, light settings): 37 s to 6.8 min each on 16 vCPUs (Intel Xeon), summing to 15 min.", "r²SCAN relaxation, 6 runs (spin-polarised): from 75 s (24 atoms, 108 k-points, 8 steps) to 3.6 min (24 atoms, 135 k-points, 12 steps) on 16 vCPUs (Intel Xeon), summing to 12 min.", "r²SCAN single point, 8 runs: from 11 s (12 atoms, 192 k-points, light settings) to 68 s (12 atoms, 192 k-points, spin-polarised, light settings) on 4 vCPUs, summing to 4.3 min.", "r²SCAN single point, 19 runs (spin-polarised): from 16 s (12 atoms, 540 k-points) to 2.1 min (24 atoms, 96 k-points, light settings) on 16 vCPUs (Intel Xeon), summing to 17 min.", "r²SCAN single point with band energies (12 atoms, 540 k-points, bands at 220 k-points, spin-polarised): 30 s on 16 vCPUs (Intel Xeon).", "Together these used 12 vCPU-hours."]}}